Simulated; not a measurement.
{"formula": "Sc4Co3Pt", "space_group": "Pmmm", "property": "magnetocrystalline anisotropy and orbital moments", "method": {"name": "r²SCAN with spin–orbit coupling, in the projected form, by second variation, summed by tetrahedra", "program": "dft", "known_error": "On 20 ferromagnetic metals in our tests, given their measured structures and orders, it had the measured easy direction for 16 and the anisotropy constant within a factor of two for 10, but another order can reverse its sign. r²SCAN has no unique form for spins that can tilt. On 60 random magnets with small cells, in the DFT code but with smearing, older PAW data and coarser k-meshes, the spin–orbit part in its multicollinear form, which we trust less, differed from the projected form's by a median of 21%, and had the other sign for 6. In the projected form, second variation came within 10% of self-consistent runs for 56 of the 58 of those that had both."}, "notes": ["With so heavy an element, second variation can be a third off a self-consistent result.", "The anisotropy is for 0 K, and includes the dipolar energy. We haven't tested the orbital moments against measurements.", "An element's sites are numbered as they come in the structure.", "The remaining notes are on the crystal's structure and ground state.", "r²SCAN puts the magnetic metals Cr, Fe and Co too low in energy beside many of their compounds, so one that has been made can seem unstable, most of all where that element is among its competing phases.", "r²SCAN can give a metal moments that are too large, or that the real one lacks, and can choose the wrong order."], "caution": "Some of these results are doubtful; see the notes after them.", "values": {"anisotropy_constant_MJ_per_m3": 0.14, "anisotropy_energy_meV_per_magnetic_atom": 0.036, "hard_axis": "a", "direction_is_clear_of_the_k_point_error": false, "spin_magnetisation_T": 0.11, "orbital_moments_μB": {"spins along b": {"Sc1": -0.011, "Sc2": -0.008, "Sc3": -0.008, "Co1": 0.045, "Co2": 0.044, "Pt": 0.02}, "spins along c": {"Sc1": -0.005, "Sc2": -0.002, "Sc3": -0.009, "Co1": 0.046, "Co2": 0.044, "Pt": 0.022}}}, "structure": {"cell": {"a": 3.203, "b": 4.5, "c": 8.968}, "sites": [["Sc", "1a", 0, 0, 0], ["Sc", "1c", 0, 0, 0.5], ["Sc", "2r", 0, 0.5, 0.2403], ["Co", "1f", 0.5, 0.5, 0], ["Co", "2s", 0.5, 0, 0.251], ["Pt", "1h", 0.5, 0.5, 0.5]], "relaxed_in": "r²SCAN", "starting_structure": "a calculated one from the Alexandria database"}, "ground_state": {"method": "r²SCAN", "program": "dft", "energy_above_hull_meV_per_atom": 9, "magnetic_order": "ferromagnetic"}, "notes_on_the_results": {"notes": ["Spin–orbit coupling is added to the collinear state by second variation. In r²SCAN the spin moments within atomic spheres are Sc1 −0.37, Sc2 −0.24, Sc3 −0.31, Co1 1.26, Co2 1.33, Pt 0.07 μB. The magnetic atoms are taken to be those of Co1 and Co2.", "The easiest direction comes out as b. Spins along c cost 0.036 meV per magnetic atom more, and along a, the hardest, 1.877. The barrier between the first two is K = 0.14 MJ/m³, to within about 0.11 from the k-points and how they are summed. K is too near its error, so which direction is easier isn't settled.", "In meV per magnetic atom, the energy along c less that along b is made of +0.0361 from spin–orbit coupling in second variation with smearing, +0.0000 from removing the smearing and +0.0002 from the dipolar fields between the atoms (without a sample's shape). Half the change in each element's spin–orbit energy is Sc +0.0019, Co +0.0098, Pt +0.0211. That splits what two elements cause together equally between them, and would add up to the first part if second order were exact.", "Orbital moments are means over a site's atoms, projected on orthogonalised (Löwdin) atomic orbitals, in second variation, and positive where parallel to the atom's spin.", "The anisotropy field 2|K|/M would be 3.23 T and the hardness 3.92, but no field, magnetic hardness or energy product is given as a value, since K's sign isn't settled.", "The dipolar part is summed over the spin density of the run without spin–orbit coupling. It leaves out each atom's field on itself, taking an atom to be all the points that lie nearest to it.", "In its projected form, r²SCAN sees the spin density only along the direction that is being tested, so a tilt of the spins away from that direction has no exchange field.", "The finest k-mesh has 10,368 points. The directions' energies are summed on it by tetrahedra, which have no smearing but converge more slowly with the k-mesh. The density, the spin and orbital moments and the elements' shares have a Gaussian smearing of 0.1 eV. The PAW data and the cutoff, of 627 eV, are the defaults of the DFT code.", "The remaining notes are on the crystal's structure and ground state.", "The crystal lies 9 meV per atom above another structure of this formula, one built by analogy with a form of Sc₄Ni₃Pt, in space group R-3m."]}, "run_times": {"this_property": ["r²SCAN single point (8 atoms, 384 k-points, spin-polarised): 33 s on 4 vCPUs (Intel Xeon).", "NumPy and SciPy, dipolar sum over the spin density: 4 s on 4 vCPUs (Intel Xeon).", "r²SCAN single point with force-theorem magnetic anisotropy, continued from the converged state, 2 runs (8 atoms, 384 k-points, spin-polarised): 4.1 min (3,072-point k-mesh for the non-self-consistent bands) and 8.9 min (10,368-point k-mesh for the non-self-consistent bands) on 4 vCPUs (Intel Xeon).", "Together these used 55 vCPU-minutes."]}}